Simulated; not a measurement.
{"series": "Knocking atoms off bare monoclinic HfO₂(-111), then modified (O replaced by 2 Cl: 4 in the cell, or 3.1 per nm²), along the normal", "what_changes": "the kicked atoms", "about": "These values are gathered from the members' own records, and the series may have further members that aren't given here. A pair of members is compared in the methods that have both. The methods disagree on it if two put it in opposite orders, each by more than any stated margin, and it's otherwise too close to tell if one is within that margin. Signs are counted likewise. A percentage is null where the mean size is within the margin. Agreement between methods doesn't show that they're right.", "quantities": [{"quantity": "the least kick that takes it off, in eV", "methods_and_checks": ["Molecular dynamics in r²SCAN in VASP, on few k-points, with each threshold found to within 3%. Where surfaces are compared, each has one site, chosen for its few bonds to the host, and beside a foreign atom if any is. It needn't be the easiest site. A group's atoms all get the same velocity, and the threshold for a recoil of just one of them could be quite different. A sample was searched again in other functionals. Three thresholds in r²SCAN were checked against electron-beam damage. A threshold's largest part is the energy to free an atom, which was checked by 24 elements' cohesive energies, without zero-point or spin–orbit terms. In r²SCAN those are a mean of 0.36 eV (6%) off, and the differences between elements 0.51 eV (25%), of which 94% have the right sign. The three thresholds meet the marks that were set beforehand, and those differences miss theirs, of 20%. Neither check has a surface of this sort, so it's unchecked."], "members": [{"member": "Hf from atom 91, with 6 bonds to Cl and O", "note": "HfO₂ leaves. It probably has to squeeze past another atom. Its own record lists doubts.", "r²SCAN": 22.0}, {"member": "Hf from atom 98, with 6 bonds to Cl and O", "note": "HfCl₂O leaves. It probably has to squeeze past another atom. Its own record lists doubts.", "r²SCAN": 21.6}, {"member": "HfCl from atom 98, with 6 bonds to Cl, Hf and O", "note": "HfClO₂ leaves. It probably has to squeeze past another atom.", "r²SCAN": 24.6}, {"member": "HfCl₂ from atom 98, with 7 bonds to Hf and O", "note": "HfCl₂O leaves. Its own record lists doubts.", "r²SCAN": 29.4}]}, {"quantity": "the frozen removal energy, in eV", "methods_and_checks": ["In VASP, on few k-points. The energy to take the kicked atoms far away with every atom frozen, theirs and the slab's, as single points on the r²SCAN structure. The slab and the free atoms are each neutral, and each the lowest that a few starting spins led to. The other methods start from r²SCAN's electronic states, and only rVV10 has long-range dispersion. Nothing relaxes, so it's more than a desorption energy. It can't be measured."], "members": [{"member": "Hf from atom 91, with 6 bonds to Cl and O", "note": "Its own record lists doubts.", "r²SCAN": 23.72, "r²SCAN+rVV10": 24.07, "PBEsol": 23.8, "RPBE": 21.32, "HSE06": 23.78}, {"member": "Hf from atom 98, with 6 bonds to Cl and O", "note": "Its own record lists doubts.", "r²SCAN": 23.28, "r²SCAN+rVV10": 23.62, "PBEsol": 23.25, "RPBE": 20.85, "HSE06": 23.5}, {"member": "HfCl from atom 98, with 6 bonds to Cl, Hf and O", "r²SCAN": 19.8, "r²SCAN+rVV10": 20.3, "PBEsol": 19.75, "RPBE": 17.18, "HSE06": 19.66}, {"member": "HfCl₂ from atom 98, with 7 bonds to Hf and O", "note": "Its own record lists doubts.", "r²SCAN": 19.44, "r²SCAN+rVV10": 20.1, "PBEsol": 19.08, "RPBE": 16.4, "HSE06": 19.36}], "agreement": {"margin": 0.1, "all methods": {"on_each_member's_sign": {"agree": 4, "disagree": 0}, "on_each_pair's_order": {"agree": 6, "disagree": 0}}, "r²SCAN+rVV10 against r²SCAN": {"on_each_member's_sign": {"agree": 4, "disagree": 0}, "on_each_pair's_order": {"agree": 6, "disagree": 0}, "mean_difference": 0.463, "mean_absolute_difference_as_percent_of_the_mean_size": 2.1, "mean_absolute_difference_in_changes_between_members_as_percent_of_their_mean_size": 6.8}, "PBEsol against r²SCAN": {"on_each_member's_sign": {"agree": 4, "disagree": 0}, "on_each_pair's_order": {"agree": 6, "disagree": 0}, "mean_difference": -0.09, "mean_absolute_difference_as_percent_of_the_mean_size": 0.6, "mean_absolute_difference_in_changes_between_members_as_percent_of_their_mean_size": 8.2}, "RPBE against r²SCAN": {"on_each_member's_sign": {"agree": 4, "disagree": 0}, "on_each_pair's_order": {"agree": 6, "disagree": 0}, "mean_difference": -2.62, "mean_absolute_difference_as_percent_of_the_mean_size": 12.2, "mean_absolute_difference_in_changes_between_members_as_percent_of_their_mean_size": 12.9}, "HSE06 against r²SCAN": {"on_each_member's_sign": {"agree": 4, "disagree": 0}, "on_each_pair's_order": {"agree": 6, "disagree": 0}, "mean_difference": 0.015, "mean_absolute_difference_as_percent_of_the_mean_size": 0.6, "mean_absolute_difference_in_changes_between_members_as_percent_of_their_mean_size": 7.5}}}]}